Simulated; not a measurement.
{"formula": "TbScO3", "space_group": "Pnma", "property": "Bader charges", "method": {"name": "r²SCAN, with Bader's analysis of the density", "program": "our DFT code", "known_error": "In our tests on ten compounds of lanthanides with 4f in the core, our DFT code's charge on the lanthanide was 0.03 to 0.08 e higher than VASP's, and no other element's differed by more."}, "notes": ["A Bader charge is not an oxidation state: in a salt it's usually smaller, and in an alloy it also counts how the atoms share the space.", "Our own script averages the atoms' charges, and gives any maximum of the density on a bond between two like atoms of a non-metal or metalloid to those atoms.", "The remaining notes are on the crystal's structure and ground state.", "Tb is calculated as trivalent, with its 4f electrons held in the core, so their moment and levels are left out. Its PAW file is pslibrary's, regenerated with an added f projector that was set by agreement with VASP.", "Tb's filled 4f level can really lie above the anions' bands, and narrow the gap greatly.", "The gap in r²SCAN is usually too narrow, unless a real 4f level lies inside it."], "caution": "The crystal's structure or ground state is in some doubt; see the notes after the results.", "values": {"mean_charges_e": {"Tb": 2.17, "Sc": 2.07, "O": -1.42}, "mean_basin_volumes_Å3": {"Tb": 13.8, "Sc": 8.1, "O": 13.2}}, "structure": {"cell": {"a": 5.726, "b": 7.915, "c": 5.434}, "sites": [["Tb", "4c", 0.063, 0.25, 0.4802], ["Sc", "4a", 0, 0, 0], ["O", "4c", 0.4464, 0.25, 0.627], ["O", "8d", 0.1945, 0.5664, 0.6919]], "relaxed_in": "r²SCAN", "starting_structure": "a measured one from the Crystallography Open Database"}, "ground_state": {"method": "r²SCAN", "program": "our DFT code", "energy_above_hull_meV_per_atom": 4, "magnetic_order_without_4f_moments": "none"}, "notes_on_the_results": {"notes": ["The remaining notes are on the crystal's structure and ground state.", "Only estimates put some other structures of this formula higher, so one may still be lower. They rest partly on a stored DFT result in VASP's r²SCAN, shifted by a fit to the scale of our DFT code's r²SCAN, and partly on a structure that a learned potential relaxed, and DFT didn't."]}, "run_times": {"this_property": ["Our DFT code, r²SCAN single point with Bader charges (20 atoms, 150 k-points): 37 s on 4 vCPUs (AMD EPYC)."]}}